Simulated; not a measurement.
{"formula": "Fe2Se3S", "space_group": "Pm", "property": "lattice thermal conductivity", "of": {"temperature_K": 600}, "method": {"name": "the phonons' Boltzmann equation with three-phonon, four-phonon and isotope scattering, and wave-like tunnelling between branches, on forces from r²SCAN", "program": "The DFT code, phono3py 4.13 and FourPhonon 1.3, with our own scripts for the force constants", "known_error": "In our test of r²SCAN near 300 K on 44 crystals that are bonded in three dimensions, it lay typically 13% above single crystals' measured values and 50% above polycrystals', and one in ten was off by a factor of 2."}, "notes": ["Se and S are ordered here on sites with like surroundings, over which a real sample may mix them at random. The conductivity is the ordered model's. Scattering by disorder is left out, so the disordered alloy's may be several times lower, above all where it mixes unlike masses.", "The conductivity is a mean over directions, for the perfect lattice as it is at 0 K, whether or not that survives to this temperature.", "The force constants were fitted to the forces in 244 randomly displaced supercells, with Born charges found by perturbation theory with r²SCAN.", "The strongest bonds set the cubic forces' share, which says little of a loosely held atom.", "The carriers' medians are weighted by the heat that each mode carries, and that of the free path needn't be the product of the other two. These medians follow whichever modes still carry the heat, so more scattering can raise them.", "Branches are counted from the lowest at each wavevector.", "The phonons' mesh has 2,431 wavevectors, and a listed mode's share of the heat is that of all its equivalent wavevectors together. The modes nearest Γ also stand for the longer waves that the mesh misses, so their shares, and those of the lowest frequencies, depend on the mesh.", "Tunnelling between branches is in the conductivity, and is left out of the shares of the heat and of the medians.", "The grains' walls are taken to scatter every phonon. The values by axis within one grain include tunnelling.", "An element's sites are numbered in the order in which the structure lists them.", "Wavevectors q are in the reciprocal axes of the conventional cell."], "structure": {"cell": {"a": 4.704, "b": 3.534, "c": 5.674, "beta": 91.01}, "sites": [["Fe", "1a", 0, 0, 0], ["Fe", "1b", 0.4848, 0.5, 0.4875], ["Se", "1a", 0.2013, 0, 0.6242], ["Se", "1a", 0.7759, 0, 0.3632], ["Se", "1b", 0.6998, 0.5, 0.869], ["S", "1b", 0.2789, 0.5, 0.1254]], "relaxed_in": "r²SCAN", "starting_structure": "a calculated one from the Open Quantum Materials Database"}, "values": {"conductivity_W_per_m_K": 11, "conductivity_by_axis_W_per_m_K": {"a": 9.6, "b": 14, "c": 9.6}, "principal_conductivities_W_per_m_K": [9.2, 10, 14], "isotopically_pure_conductivity_W_per_m_K": 12, "conductivity_in_100_nm_grains_W_per_m_K": 8.1, "conductivity_by_axis_within_one_100_nm_grain_W_per_m_K": {"a": 7.0, "b": 10, "c": 7.0}, "frequency_below_which_heat_is_carried_in_100_nm_grains_cm-1": {"50%": 124, "90%": 220}, "percent_of_heat_by_the_lowest_three_branches_in_100_nm_grains": 71, "lattice_thermal_diffusivity_mm2_per_s": 4.3, "isochoric_heat_capacity_MJ_per_m3_K": 2.56, "heat_carriers": {"median_free_path_nm": 23, "median_speed_km_per_s": 3.3, "median_lifetime_ps": 6.9, "percent_of_heat_capacity_that_carries_half_the_heat": 3.2}, "frequency_below_which_heat_is_carried_cm-1": {"50%": 111, "90%": 205}, "percent_of_heat_by_frequency_cm-1": {"0 to 25": 3, "25 to 50": 13, "50 to 75": 12, "75 to 100": 14, "100 to 125": 17, "125 to 150": 14, "150 to 175": 8, "175 to 200": 7, "200 to 225": 4, "225 to 250": 3, "over 250": 4}, "percent_of_heat_by_branch": {"1": 28, "2": 23, "3": 26, "4": 6, "5": 5, "6": 3, "7 to 18": 10}, "modes_that_carry_the_most_heat": [{"branch": 3, "at": "q = (1/13, 0, 0)", "equivalent_wavevectors": 2, "frequency_cm-1": 34, "speed_km_per_s": 6.2, "lifetime_ps": 60, "percent_of_heat": 1.4}, {"branch": 3, "at": "q = (0, 1/17, 0)", "equivalent_wavevectors": 2, "frequency_cm-1": 34, "speed_km_per_s": 6.1, "lifetime_ps": 51, "percent_of_heat": 1.2}, {"branch": 1, "at": "q = (1/13, 1/17, 0)", "equivalent_wavevectors": 4, "frequency_cm-1": 27, "speed_km_per_s": 3.5, "lifetime_ps": 86, "percent_of_heat": 1.1}, {"branch": 3, "at": "q = (0, 1/17, 1/11)", "equivalent_wavevectors": 4, "frequency_cm-1": 47, "speed_km_per_s": 6.1, "lifetime_ps": 28, "percent_of_heat": 1.1}, {"branch": 1, "at": "q = (0, 0, 1/11)", "equivalent_wavevectors": 2, "frequency_cm-1": 19, "speed_km_per_s": 3.5, "lifetime_ps": 130, "percent_of_heat": 0.9}, {"branch": 1, "at": "q = (0, 1/17, 0)", "equivalent_wavevectors": 2, "frequency_cm-1": 20, "speed_km_per_s": 3.5, "lifetime_ps": 110, "percent_of_heat": 0.9}, {"branch": 3, "at": "q = (1/13, 1/17, 0)", "equivalent_wavevectors": 4, "frequency_cm-1": 51, "speed_km_per_s": 6.4, "lifetime_ps": 17, "percent_of_heat": 0.7}, {"branch": 3, "at": "q = (0, 0, 1/11)", "equivalent_wavevectors": 2, "frequency_cm-1": 37, "speed_km_per_s": 6.9, "lifetime_ps": 26, "percent_of_heat": 0.7}], "heat_capacity_weighted_anharmonic_linewidth_percent_of_frequency": 0.63, "cubic_forces_at_classical_thermal_displacements_percent_of_harmonic": 15, "four_phonon_percent_of_heat_carrying_phonons_scattering": 8, "tunnelling_percent_of_conductivity": 1}, "ground_state": {"method": "r²SCAN", "program": "dft", "energy_above_hull_meV_per_atom": 38, "magnetic_order": "none"}, "notes_on_the_results": {"notes": ["The direction of the lowest principal value lies 43° from the normal to a and b.", "The conductivity would be 11% higher without four-phonon scattering, and 2% lower in the relaxation-time approximation.", "Our own correction for the longest sound waves, which phono3py's mesh samples poorly, gives 6% of the conductivity.", "By the fitted force constants, the lowest optical mode at Γ is 158 cm⁻¹, moving the atoms mostly along b, with 62% of its kinetic energy on Se (34% on Se3 and 15% on Se1) and 38% on Fe (23% on Fe1 and 14% on Fe2); and the lowest mode of the waves that double the cell, at q = (0, 0, 1/2), is 95 cm⁻¹, moving the atoms mostly along b, with 73% of its kinetic energy on Se (36% on Se1 and 26% on Se2) and 27% on Fe (25% on Fe2). A mode can be low because its atoms are heavy, so these shares needn't show which atom is held most loosely.", "A separate calculation of its harmonic spectrum, by frozen waves, found no imaginary mode at its own wavevectors.", "The remaining notes are on the crystal's structure and ground state.", "At its size, the gap in r²SCAN is typically 20 to 40% too narrow, by our tests, and can be under half the real one."]}, "run_times": {"this_property": ["Drawing of randomly displaced supercells: 1 s on 4 vCPUs (AMD EPYC).", "r²SCAN single point, 246 runs: from 11 s (18 atoms, 18 k-points) to 37 s (30 atoms, 18 k-points) on 4 vCPUs (AMD EPYC), summing to 91 min.", "r²SCAN single point, 2 runs (30 atoms, 40 k-points): 18 to 22 s each on 16 vCPUs (AMD EPYC).", "r²SCAN DFPT permittivity and Born charges with their ground state (6 atoms, 240 k-points, further k-points of its own for the field's response): 23 s on 16 vCPUs (AMD EPYC).", "phono3py and FourPhonon, phonon Boltzmann transport with three-phonon scattering and randomly sampled four-phonon processes, after a fit of force constants to given forces (6 atoms, 2,431 three-phonon q-points): 10 min on 16 vCPUs (Intel Xeon).", "Together these used 9.1 vCPU-hours."]}}